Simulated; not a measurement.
{"formula": "Sr2RhPdZn", "space_group": "Imm2", "property": "electric field gradients and quadrupole couplings", "method": {"name": "r²SCAN", "program": "our DFT code", "known_error": "In our tests on 74 crystals, 83 quadrupole couplings of various elements lay typically 10% from the measured ones, and within 25% four times in five, though small ones can be far off."}, "notes": ["The gradients are for atoms at rest. Vzz is the tensor's principal value of largest size. A coupling is the size of eQVzz/h, for the isotope's tabulated quadrupole moment Q (Stone, IAEA, INDC(NDS)-0833, 2021).", "The gradient at Pd is what is left of large parts that cancel. In our repeats of gradients over 0.3 × 10²¹ V/m² that passed our other checks, our DFT code's and VASP's sizes differed by over a quarter at 3 of 36 sites of Pd and 12 of 55 of Pt."], "caution": "Some of these results are doubtful; see the notes after them.", "structure": {"cell": {"a": 4.283, "b": 9.24, "c": 5.865}, "sites": [["Sr", "4d", 0, 0.3032, 0], ["Rh", "2a", 0, 0, 0.2453], ["Pd", "2a", 0, 0, 0.7481], ["Zn", "2b", 0, 0.5, 0.513]], "relaxed_in": "r²SCAN", "starting_structure": "a calculated one from the Open Quantum Materials Database"}, "values": {"sites": {"Sr": {"Vzz_1e21_V_per_m2": 5.22, "asymmetry": 0.98, "isotope": "87Sr", "quadrupole_coupling_size_MHz": 38.5, "highest_NQR_line_MHz": 5.88}, "Rh": {"Vzz_1e21_V_per_m2": -9.73, "asymmetry": 0.63}, "Pd": {"Vzz_1e21_V_per_m2": -13.8, "asymmetry": 0.72, "isotope": "105Pd", "quadrupole_coupling_size_MHz": 220, "highest_NQR_line_MHz": 60.9}, "Zn": {"Vzz_1e21_V_per_m2": 7.57, "asymmetry": 0.85, "Vzz_axis": "along b", "isotope": "67Zn", "quadrupole_coupling_size_MHz": 22.3, "highest_NQR_line_MHz": 6.06}}}, "ground_state": {"method": "r²SCAN", "program": "our DFT code", "energy_above_hull_meV_per_atom": 0, "magnetic_order": "none"}, "notes_on_the_results": {"notes": ["At Sr, Rh and Pd, a coarser mesh of k-points may change the gradient by up to a quarter, or by 0.04 × 10²¹ V/m² where it is small.", "Where the asymmetry is near 1, Vzz's sign and axis say little."]}, "run_times": {"this_property": ["Our DFT code, r²SCAN single point with electric field gradients (5 atoms, 3,645 k-points): 30 s on 16 vCPUs (AMD EPYC).", "Our DFT code, r²SCAN single point with electric field gradients (5 atoms, 1,944 k-points): 50 s on 4 vCPUs (AMD EPYC).", "Together these used 11 vCPU-minutes."]}}